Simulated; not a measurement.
{"fragment": "Ni(tmeda)Cl2", "formula": "NiC6H16N2Cl2", "abbreviations": {"tmeda": "tetramethylethylenediamine, C6H16N2"}, "face": "Ni(111)", "about": "Part of a network of reactions for the thermal atomic layer deposition of Ni on itself. The slab was cut from the crystal at rev-vdW-DF2's lattice (a = 3.497 Å), and is 6.1 Å thick, with its lowest 50% of atoms held. It's a magnet in rev-vdW-DF2, with up to 0.7 μB on an atom, and the learned potentials that proposed its structures take no spin. In rev-vdW-DF2's tests of this slab with Cl, CO and an adatom, a finer k-mesh than the energies' moved an energy of adsorption by up to 0.01 eV (0.8%), a wider cell (where the site was the same) by 0.007 eV (0.4%), and more held layers by 0.01 eV (0.6%), where the percentages are of those energies' mean size. r²SCAN+rVV10 makes the clean slab a stronger magnet than rev-vdW-DF2 does (0.81 μB an atom against 0.65), and can stand apart on it: counted from CH₄ and H₂, it puts a C atom 0.48 eV higher, against at most 0.13 on the pure metals without spin.", "method": "Plane-wave PAW DFT. rev-vdW-DF2 made the structures and vibrations, from starts that learned potentials proposed, and r²SCAN+rVV10, optB88-vdW and RPBE are single points on those structures. optB88-vdW is close kin to rev-vdW-DF2, so their agreement shows little, and RPBE has no dispersion, so it binds large fragments too weakly. A star marks what is adsorbed. Each fragment is alone in its cell on a clean face, where a film that grows is crowded and rough. Energies are electronic, with no zero-point energy unless they say so. The slab is Ni100, with its lowest 50 atoms held, in a cell of 1.32 nm² by 25 Å, with a dipole correction. Its k-mesh is 2×2 shifted for structures and 2×2 shifted for energies, which are extrapolated from a Gaussian smearing of 0.2 eV. Each energy had a search for lower electronic states. rev-vdW-DF2's also tested for a magnet, and the other methods have spin only where it found one. Free molecules and solids were relaxed in rev-vdW-DF2 too, in cells and meshes of their own, and each method has one cutoff for them and the slab. Atoms count as bonded within 1.22 times the sum of their covalent radii plus 0.1 Å, and hollows of different stacking aren't told apart. Wavenumbers are with the slab held still, so by the reduced mass the stretch of a bond to one of its atoms is too low, by up to about half where that atom is much the lighter.", "search": "The learned potential PET-MAD relaxed 112 starts, which were made by bringing the free molecule down onto the face, so a form that lies behind a barrier isn't among them. It then tried 96 changes to the lowest. Another learned potential relaxed 144 more starts. DFT relaxed 4 of the proposed structures. Its metal stayed off the slab. ", "known_errors": ["Against 9 binding energies of H, O and small molecules on Ru, Rh and Ir, derived from measurements, the mean absolute error was 0.33 eV (29% of the mean size) in rev-vdW-DF2, 0.49 (43%) in r²SCAN+rVV10, 0.33 (29%) in optB88-vdW and 0.29 (25%) in RPBE. In rev-vdW-DF2, all of them were too strong. RPBE's error is mostly that of NH₃ and two alkanes, which it binds too weakly or not at all. In rev-vdW-DF2, 7 differences between them of over 0.2 eV (0.61 on average) were 25% off, and 100% had the right sign. So rev-vdW-DF2 missed our pass mark (0.2 eV and 25%, with differences under 50% off and 85% right in sign). Trends between faces are barely tested. No measured case had a halogen, a precursor or a large ligand, or was on Mo or a compound.", "In all 26 whole reactions that were checked against tabulated enthalpies (of metal halides, carbonyls and RuO₄), all four methods put the way from the gaseous precursor to the film too far uphill, by a mean 1.6 to 1.9 eV a molecule (47% to 57% of the mean size). Their spread doesn't show this error, and how it's shared among the steps is unknown.", "A random 75 early fragments were searched again, about three times as hard and from another seed. In rev-vdW-DF2 that found a state over 0.1 eV lower (3% of a mean formation energy) in 6 of them, by at most 0.8 eV. The larger ones among them had had about 50 to 65 starts on PET-MAD, where later ones have 112."], "first_starts_that_became_something_else_on_PET-MAD": {"Ni(tmeda)* + 2 Cl*": 50, "Ni(tmeda)Cl* + Cl*": 2}, "adsorption_energy_eV": {"reaction": "Ni(tmeda)Cl2(g) → Ni(tmeda)Cl2*", "rev-vdW-DF2": -2.21, "r²SCAN+rVV10": -2.38, "optB88-vdW": -2.35, "RPBE": -0.19, "range": "2.19 eV, 123% of their mean size (0.17 eV without RPBE)", "signs": "agree"}, "formation_energy_eV": {"reaction": "Ni(solid) + 6 CH4(g) + 2 NH3(g) + 2 HCl(g) → Ni(tmeda)Cl2* + 8 H2(g)", "rev-vdW-DF2": 2.89, "r²SCAN+rVV10": 2.69, "optB88-vdW": 2.53, "RPBE": 6.64, "range": "4.11 eV, 111% of their mean size (0.36 eV without RPBE)", "signs": "agree"}, "desorption": {"about": "Whole, by detailed balance with an ideal gas, assuming that every collision sticks with no barrier, on 15 sites a nm². It may react sooner. The adsorbate's atoms vibrate harmonically on a rigid slab, with imaginary modes and those under 50 cm⁻¹ raised to that, which understates the entropy of what is loosely bound.", "°C": [200, 300, 400], "rev-vdW-DF2_zero_point_change_on_adsorbing_eV": -0.04, "free_energy_of_adsorption_at_10_Pa_eV": {"rev-vdW-DF2": [-0.94, -0.69, -0.43], "r²SCAN+rVV10": [-1.12, -0.86, -0.61], "optB88-vdW": [-1.08, -0.83, -0.57]}, "log10_rate_constant_per_s": {"rev-vdW-DF2": [-6.3, -2.4, 0.4], "r²SCAN+rVV10": [-8.2, -3.9, -0.9], "optB88-vdW": [-7.8, -3.6, -0.7], "range": [1.9, 1.5, 1.3]}, "unbound_at_this_structure_or_too_weakly_bound_for_a_rate_in": ["RPBE"]}, "in_rev-vdW-DF2": {"bonded": "Ni to 1 Ni; Cl to 1 Ni; Cl to 2 Ni", "bonds_to_the_slab_Å": {"Ni1–Ni(s)": [2.73], "Cl26–Ni(s)": [2.22], "Cl27–Ni(s)": [2.31, 2.32]}, "own_bonds_Å": {"Ni1–N6": 2.21, "C2–N6": 1.48, "N6–C7": 1.48, "N6–C11": 1.48, "C11–C14": 1.51, "Ni1–N17": 2.09, "C14–N17": 1.48, "N17–C18": 1.48, "N17–C22": 1.48, "Ni1–Cl26": 2.26, "Ni1–Cl27": 2.39}, "bader_charge_e": -0.22, "bader_charges_e": {"Ni1": 0.64, "C2": 0.28, "N6": -0.94, "C7": 0.31, "C11": 0.31, "C14": 0.3, "N17": -0.94, "C18": 0.29, "C22": 0.28, "Cl26": -0.52, "Cl27": -0.51}, "work_function_eV": {"clean": 5.34, "with_it": 3.49}, "d_band_centre_of_the_bonded_atoms_when_clean_eV": -1.46, "moment_of_the_cell_μB": {"clean": 64.57, "with_it": 65.17}, "largest_move_of_a_slab_atom_Å": 0.09, "wavenumbers_cm-1": "24 39 55 59 68 77 96 108 125 154 163 165 179 199 205 221 227 241 265 287 291 297 305 360 395 431 440 458 473 586 763 787 921 938 983 997 1002 1030 1050 1075 1076 1106 1141 1163 1192 1221 1225 1265 1270 1337 1364 1379 1382 1405 1411 1416 1417 1425 1427 1436 1441 1444 1445 1451 1465 2859 2871 2884 2889 2893 2915 2918 2957 2960 2992 2994 2997 3010 3027 3047 3054", "structure_Å": "Ni1 0.00 0.00 2.75; C2 -2.26 -1.97 3.14; H3 -2.85 -1.27 2.53; H4 -2.95 -2.59 3.74; H5 -1.69 -2.62 2.46; N6 -1.33 -1.22 4.01; C7 -0.62 -2.19 4.87; H8 -0.12 -2.93 4.24; H9 0.14 -1.67 5.47; H10 -1.33 -2.71 5.54; C11 -2.09 -0.27 4.86; H12 -3.08 -0.69 5.12; H13 -1.55 -0.14 5.81; C14 -2.25 1.05 4.16; H15 -2.76 1.78 4.83; H16 -2.86 0.95 3.25; N17 -0.93 1.59 3.74; C18 -0.06 1.86 4.91; H19 0.85 2.36 4.55; H20 -0.57 2.51 5.63; H21 0.24 0.93 5.40; C22 -1.16 2.86 3.04; H23 -0.21 3.26 2.66; H24 -1.62 3.60 3.72; H25 -1.84 2.70 2.19; Cl26 1.27 -1.81 2.30; Cl27 1.76 1.42 2.00; Ni(s) -0.15 0.34 0.05; Ni(s) 1.14 -1.81 0.08; Ni(s) 2.41 0.35 0.04; Ni(s) 1.13 2.51 0.06"}, "doubts": ["Some of these results are doubtful; see the notes after them."], "notes_on_the_results": {"doubts": ["Each method takes the free molecule at its own lowest spin, with 0 unpaired electrons in rev-vdW-DF2, but 2 in r²SCAN+rVV10 and 2 in RPBE. On the surface they all began from rev-vdW-DF2's spin, so one that favours another may bind it too weakly, by up to several tenths of an eV.", "In DFT 3 of its 4 starts didn't stay whole, and the lowest of those became Ni(tmeda)* + 2 Cl*, so this minimum may be a high and short-lived one, whose energy is no guide to how strongly the face binds it."]}, "run_times": ["a search for a fragment's poses with the learned potential PET-MAD (127 atoms): 1,421 s on 16 vCPUs (Intel Xeon).", "relaxations with a learned potential, and not DFT (127 atoms): 63 s on one shared H100.", "rev-vdW-DF2 relaxation of a slab, 5 runs (100 to 127 atoms): 535 to 2,399 s each on 16 vCPUs (AMD EPYC, Intel Xeon).", "rev-vdW-DF2 single point on a slab, with a search for lower electronic states, 3 runs (100 to 127 atoms): 339 to 577 s each on 16 vCPUs (AMD EPYC, Intel Xeon).", "r²SCAN+rVV10 single point on a slab, with a search for lower electronic states, 2 runs (100 to 127 atoms): 732 to 1,959 s each on 16 vCPUs (Intel Xeon).", "optB88-vdW single point on a slab, with a search for lower electronic states, 2 runs (100 to 127 atoms): 431 to 526 s each on 16 vCPUs (Intel Xeon).", "RPBE single point on a slab, with a search for lower electronic states, 2 runs (100 to 127 atoms): 389 to 707 s each on 16 vCPUs (Intel Xeon).", "rev-vdW-DF2 force constants of an adsorbate by finite differences in the DFT code, 5 runs (127 atoms): 2,114 to 5,805 s each on 16 vCPUs (AMD EPYC, Intel Xeon)."]}